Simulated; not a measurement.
{"material": "amorphous SiO₂/largely crystalline HfO₂ with an oxide layer of 75% Ra and 25% Ta", "family": "dipole layers between amorphous silica and largely crystalline hafnia", "design": {"dopant": "Ra", "codopant": "Ta", "share": 25}, "added_cations_1e14_per_cm2": {"Ra": 5.44, "Ta": 1.81}, "method": "Learned potentials made this structure. NEP89 quenched the two films, and PET-MAD relaxed them, and then, with every mass set to 25 u, melted the middle of the stack at 5000 K, held it at 3200 K for 4.5 ps, cooled it to 1400 K in 9 ps and then to 100 K, and relaxed it. r²SCAN at 500 eV (PAW, Γ point, dipole correction) then relaxed it for up to 12 steps, towards 0.12 eV/Å. Atoms tagged 0 stayed where the potentials put them, and those tagged 2 moved as one body. The undoped stacks' and crystalline oxides' values were calculated beforehand in the DFT code, with the same PAW files. A threshold shift is the vacuum step of a blank, which is the same stack with a layer of HfO₂, less this stack's.", "check_against_measurements": "This method missed its check: for six elements, differences between mean shifts were 0.32 V off, where 0.25 was allowed and predicting no change gives 0.44. That supports a large change's direction, and not its size. The other quantities are unchecked. No measured shift was compared for Ra.", "limits": "There is no silicon channel, gate metal or fixed charge, and the layer was put at the interface by hand. The potentials have no explicit long-range electrostatics. PET-MAD's energies favour large dipoles more than r²SCAN's do, so it probably exaggerates differences between layers. The slab's free faces can set its gap. The melt's height is fixed by an assumed volume for each oxide, which the added thickness mostly repeats.", "note": "This is one small glass. Its step scatters from glass to glass by 0.6 to 1.2 V, depending on the layer, so only the mean of many is a prediction. A state's shares are as the DFT code divides it among the atoms, and another division would give other shares.", "zero_of_the_shifts": "The blank only adds HfO₂ to HfO₂, which should shift nothing, yet its vacuum step lies 0.26 ± 0.05 V from that of the stack with no layer, for an unknown cause. So the zero of these shifts is unsure by about that much, and those from the blank were mostly more negative than the measured ones.", "threshold_shift_of_all_cells_V": {"mean": -0.951, "standard_error": 0.089, "cells": 128, "mean_from_the_stack_with_no_layer": -0.686}, "r2SCAN": {"vacuum_step_hafnia_less_silica_eV": 1.345, "slab_gap_eV": 2.902, "highest_filled_state_shares": {"Si": 0.0, "O": 0.93, "Hf": 0.04, "Ra": 0.03, "Ta": 0.0}, "lowest_empty_state_shares": {"Si": 0.25, "O": 0.69, "Hf": 0.0, "Ra": 0.05, "Ta": 0.01}, "threshold_shift_V": -2.871, "largest_force_left_eV_per_angstrom": 0.418, "dopants": {"Ra": {"effective_coordination_number": 5.07, "oxygen_bond_angstrom": 2.713, "share_of_its_oxygens_on_Si": 0.48, "share_of_its_oxygens_on_Hf": 0.43}, "Ta": {"effective_coordination_number": 4.26, "oxygen_bond_angstrom": 1.897, "share_of_its_oxygens_on_Si": 0.38, "share_of_its_oxygens_on_Hf": 0.25}}, "Si_O_Si_bridges": 44, "oxygens_on_one_Si": 8, "O_O_bonds": 0}, "structure_from_the_learned_potentials": {"cell_angstrom": [10.5, 10.5, 30.0], "elements": "Si Si O O Si O Si O Si Si O O O O O O Si O O Si O O Si O O O O O Si O O O O Si O O Si Si O O Si O Si Si O O Si Si O O O O O O Si O O O O O O O Si O O Si O Si Si O O Si O O O Hf Hf O Hf Hf O Hf Hf O O O O O O Hf O O O O O O O O O Hf Hf O O O Hf Hf O O O Hf O O O O Hf O Hf O O Hf Hf O Hf Hf Hf Hf O O O O O Hf O Hf O O O O O Hf O O O Hf Ra O O Ra O O O O O Ra O O Ra O Ra Ta Ta Ra O", "tags": "1010111100011110001000011011000000011001111000111010100111000110000100011122122211121221221112212221211211121222212111221211212111222211212111221111111111111111111", "positions_angstrom": [[0.854, 3.876, 11.89], [3.743, 7.962, 6.24], [10.049, 7.827, 12.743], [6.683, 7.696, 8.134], [9.642, 6.378, 12.048], [1.296, 7.867, 9.557], [5.849, 3.575, 14.458], [2.699, 5.602, 9.294], [7.82, 4.75, 7.292], [2.595, 2.684, 7.569], [5.491, 1.182, 6.406], [3.172, 9.177, 12.467], [3.701, 6.0, 12.6], [4.948, 2.736, 15.517], [6.143, 9.607, 10.275], [7.615, 5.301, 8.811], [2.109, 6.927, 8.549], [10.08, 1.79, 8.405], [6.456, 6.963, 10.533], [6.416, 6.373, 9.019], [4.412, 10.348, 8.368], [3.906, 3.559, 7.888], [4.159, 0.345, 6.832], [6.157, 5.038, 15.061], [5.52, 8.123, 12.592], [9.396, 4.462, 7.129], [4.986, 3.747, 12.983], [4.306, 0.763, 10.933], [6.806, 7.455, 6.523], [1.114, 6.364, 7.417], [6.284, 1.548, 8.902], [2.072, 2.208, 9.005], [2.573, 7.153, 5.387], [4.028, 4.717, 9.009], [5.128, 5.672, 8.356], [0.262, 3.553, 10.38], [10.176, 7.998, 9.611], [6.64, 1.864, 7.337], [7.368, 5.939, 6.267], [2.453, 3.769, 11.986], [0.659, 1.099, 12.353], [8.286, 5.777, 12.576], [9.441, 9.186, 12.087], [9.496, 8.738, 6.595], [3.752, 9.564, 5.939], [1.523, 3.654, 6.896], [3.696, 0.247, 12.444], [0.59, 2.142, 9.597], [4.537, 4.305, 10.522], [0.493, 5.216, 5.2], [7.826, 8.981, 12.132], [6.892, 3.44, 7.06], [0.213, 2.634, 12.796], [9.544, 8.254, 8.156], [1.056, 6.641, 5.825], [9.614, 6.694, 10.415], [9.825, 9.284, 10.525], [2.197, 0.944, 12.794], [3.296, 7.754, 7.804], [2.926, 1.389, 6.678], [8.011, 1.134, 6.939], [0.563, 1.032, 10.746], [3.902, 4.497, 12.057], [10.473, 7.84, 5.642], [5.292, 7.533, 5.907], [9.605, 1.288, 6.911], [10.063, 10.273, 6.53], [5.275, 0.339, 9.659], [0.107, 3.94, 6.192], [7.954, 8.522, 6.052], [10.096, 2.412, 5.803], [6.462, 8.416, 11.35], [5.773, 2.343, 21.069], [8.187, 7.351, 19.066], [1.903, 4.037, 22.984], [8.622, 0.536, 24.365], [6.968, 2.429, 19.141], [4.621, 7.541, 22.79], [3.376, 0.538, 24.375], [6.037, 2.287, 23.265], [5.66, 7.344, 19.086], [1.792, 9.266, 19.359], [1.8, 2.283, 19.269], [9.873, 4.04, 22.779], [0.509, 2.335, 21.105], [9.872, 0.538, 22.783], [4.672, 2.291, 24.741], [5.756, 9.219, 21.019], [4.622, 0.541, 22.787], [0.789, 5.788, 23.265], [0.432, 4.072, 19.154], [8.532, 9.512, 20.27], [8.245, 4.24, 19.044], [9.87, 7.539, 22.78], [1.902, 7.54, 22.985], [2.967, 4.102, 19.105], [9.92, 2.29, 24.739], [7.48, 9.289, 24.789], [7.479, 5.784, 24.794], [6.894, 9.046, 19.037], [6.036, 9.288, 23.267], [1.62, 2.429, 17.263], [2.959, 7.512, 19.121], [2.229, 2.288, 24.8], [9.586, 7.588, 20.606], [9.782, 0.544, 20.706], [3.228, 5.783, 20.944], [2.23, 9.288, 24.8], [8.533, 2.13, 20.404], [3.374, 7.538, 24.377], [7.151, 0.538, 22.974], [4.622, 4.045, 22.79], [1.902, 0.538, 22.987], [0.454, 7.534, 19.175], [0.789, 2.287, 23.269], [5.978, 0.554, 19.118], [7.046, 5.786, 19.648], [5.741, 5.762, 21.175], [9.921, 9.284, 24.74], [8.625, 7.534, 24.366], [9.621, 4.036, 20.672], [7.478, 2.285, 24.788], [4.484, 0.524, 20.582], [4.335, 7.558, 20.674], [0.788, 9.287, 23.268], [1.764, 5.82, 19.492], [7.152, 4.038, 22.975], [3.229, 9.339, 20.834], [8.492, 5.798, 21.051], [5.69, 4.129, 19.068], [7.148, 7.536, 22.981], [3.374, 4.037, 24.376], [9.92, 5.785, 24.736], [8.625, 4.035, 24.364], [0.488, 5.782, 21.107], [1.588, 9.046, 17.162], [4.671, 5.788, 24.751], [7.026, 9.185, 17.119], [2.228, 5.788, 24.796], [4.337, 3.996, 20.698], [0.519, 0.535, 19.154], [0.501, 9.264, 21.109], [4.673, 9.29, 24.746], [6.034, 5.785, 23.272], [7.404, 7.267, 15.126], [4.707, 7.839, 15.066], [7.196, 2.819, 13.954], [3.041, 0.704, 16.151], [0.363, 5.322, 12.344], [7.659, 2.121, 17.343], [1.692, 5.895, 17.242], [4.677, 0.515, 13.641], [10.047, 10.497, 12.878], [9.786, 3.644, 16.79], [3.087, 0.49, 18.907], [2.128, 7.441, 14.624], [6.833, 0.611, 15.353], [9.95, 7.086, 15.928], [4.197, 4.978, 16.882], [1.185, 7.423, 16.291], [3.784, 7.695, 13.526], [7.459, 3.56, 11.5], [3.27, 2.226, 20.768]]}, "structure_after_r2SCAN": {"cell_angstrom": [10.5, 10.5, 30.0], "elements": "Si Si O O Si O Si O Si Si O O O O O O Si O O Si O O Si O O O O O Si O O O O Si O O Si Si O O Si O Si Si O O Si Si O O O O O O Si O O O O O O O Si O O Si O Si Si O O Si O O O Hf Hf O Hf Hf O Hf Hf O O O O O O Hf O O O O O O O O O Hf Hf O O O Hf Hf O O O Hf O O O O Hf O Hf O O Hf Hf O Hf Hf Hf Hf O O O O O Hf O Hf O O O O O Hf O O O Hf Ra O O Ra O O O O O Ra O O Ra O Ra Ta Ta Ra O", "tags": "1010111100011110001000011011000000011001111000111010100111000110000100011122122211121221221112212221211211121222212111221211212111222211212111221111111111111111111", "positions_angstrom": [[0.862, 3.787, 11.893], [3.743, 7.962, 6.24], [10.036, 7.741, 12.606], [6.683, 7.696, 8.134], [9.673, 6.278, 11.96], [1.306, 7.91, 9.517], [5.992, 3.507, 14.376], [2.696, 5.598, 9.274], [7.82, 4.75, 7.292], [2.595, 2.684, 7.569], [5.491, 1.182, 6.406], [3.061, 9.113, 12.084], [3.466, 5.942, 12.348], [5.038, 2.561, 15.232], [6.131, 9.626, 10.284], [7.615, 5.301, 8.811], [2.109, 6.927, 8.549], [10.08, 1.79, 8.405], [6.456, 6.97, 10.51], [6.416, 6.373, 9.019], [4.412, 10.348, 8.368], [3.906, 3.559, 7.888], [4.159, 0.345, 6.832], [6.323, 4.852, 15.156], [5.383, 8.063, 12.522], [9.396, 4.462, 7.129], [5.035, 3.9, 12.948], [4.237, 0.813, 10.818], [6.806, 7.455, 6.523], [1.114, 6.364, 7.417], [6.284, 1.548, 8.902], [2.072, 2.208, 9.005], [2.573, 7.153, 5.387], [4.028, 4.717, 9.009], [5.128, 5.672, 8.356], [0.236, 3.494, 10.382], [10.181, 7.97, 9.604], [6.64, 1.864, 7.337], [7.368, 5.939, 6.267], [2.468, 3.62, 11.939], [0.662, 1.008, 12.336], [8.314, 5.652, 12.421], [9.39, 9.106, 12.058], [9.496, 8.738, 6.595], [3.752, 9.564, 5.939], [1.523, 3.654, 6.896], [3.649, 0.129, 12.268], [0.598, 2.101, 9.61], [4.546, 4.242, 10.473], [0.493, 5.216, 5.2], [7.766, 8.943, 12.152], [6.892, 3.44, 7.06], [0.223, 2.542, 12.779], [9.544, 8.254, 8.156], [1.056, 6.641, 5.825], [9.707, 6.598, 10.321], [9.727, 9.238, 10.484], [2.197, 0.852, 12.769], [3.296, 7.754, 7.804], [2.926, 1.389, 6.678], [8.011, 1.134, 6.939], [0.577, 0.953, 10.715], [3.881, 4.436, 11.998], [10.473, 7.84, 5.642], [5.292, 7.533, 5.907], [9.605, 1.288, 6.911], [10.063, 10.273, 6.53], [5.267, 0.343, 9.65], [0.107, 3.94, 6.192], [7.954, 8.522, 6.052], [10.096, 2.412, 5.803], [6.383, 8.405, 11.365], [5.433, 2.395, 20.353], [7.829, 7.399, 18.295], [1.537, 4.087, 22.233], [8.257, 0.586, 23.615], [6.679, 2.461, 18.385], [4.256, 7.592, 22.04], [3.01, 0.588, 23.625], [5.671, 2.338, 22.514], [5.293, 7.379, 18.381], [1.482, 9.409, 18.683], [1.478, 2.346, 18.521], [9.508, 4.09, 22.029], [0.142, 2.38, 20.391], [9.507, 0.589, 22.033], [4.306, 2.342, 23.991], [5.419, 9.268, 20.294], [4.256, 0.592, 22.037], [0.424, 5.838, 22.515], [0.102, 4.082, 18.459], [8.204, 9.553, 19.512], [7.91, 4.273, 18.316], [9.505, 7.59, 22.03], [1.536, 7.59, 22.235], [2.644, 4.185, 18.412], [9.554, 2.341, 23.989], [7.114, 9.339, 24.039], [7.114, 5.834, 24.044], [6.508, 9.088, 18.385], [5.671, 9.338, 22.517], [1.517, 2.494, 16.551], [2.567, 7.567, 18.386], [1.864, 2.339, 24.05], [9.256, 7.625, 19.784], [9.418, 0.614, 19.966], [2.88, 5.84, 20.231], [1.865, 9.339, 24.049], [8.159, 2.19, 19.752], [3.009, 7.589, 23.627], [6.786, 0.588, 22.223], [4.256, 4.096, 22.039], [1.536, 0.589, 22.237], [0.083, 7.621, 18.199], [0.423, 2.338, 22.518], [5.617, 0.624, 18.407], [6.682, 5.815, 18.882], [5.404, 5.794, 20.429], [9.555, 9.335, 23.989], [8.26, 7.585, 23.616], [9.251, 4.065, 19.92], [7.113, 2.336, 24.038], [4.152, 0.61, 19.885], [3.964, 7.59, 19.936], [0.422, 9.338, 22.518], [1.432, 5.836, 18.759], [6.786, 4.088, 22.224], [2.909, 9.375, 20.15], [8.144, 5.867, 20.279], [5.354, 4.143, 18.318], [6.783, 7.586, 22.231], [3.009, 4.088, 23.626], [9.555, 5.836, 23.986], [8.259, 4.086, 23.614], [0.124, 5.92, 20.316], [1.353, 9.31, 16.577], [4.306, 5.839, 24.001], [6.487, 9.228, 16.476], [1.863, 5.839, 24.046], [4.023, 4.047, 19.954], [0.179, 0.624, 18.45], [0.143, 9.274, 20.344], [4.308, 9.341, 23.995], [5.669, 5.836, 22.522], [7.051, 7.227, 14.784], [4.374, 7.369, 14.835], [7.306, 2.87, 13.689], [3.194, 0.64, 15.711], [0.411, 5.252, 12.327], [7.691, 1.965, 16.813], [1.217, 5.857, 16.583], [4.728, 0.262, 13.39], [10.014, 10.426, 12.824], [9.549, 3.761, 16.036], [2.759, 0.555, 18.305], [1.817, 7.614, 14.302], [7.148, 0.467, 14.827], [9.588, 7.55, 15.43], [3.699, 4.819, 16.13], [0.76, 7.607, 16.022], [3.47, 7.606, 13.308], [7.425, 3.528, 11.309], [2.93, 2.312, 20.061]]}, "run_times": ["melt and quench of 2 cells with the learned potential PET-MAD, 64 runs (163 atoms): 2,093 to 5,482 s each on 4 vCPUs (AMD EPYC, Intel Xeon).", "r²SCAN relaxation, 128 runs (163 atoms): 359 to 2,235 s each on 16 vCPUs (AMD EPYC, Intel Xeon).", "HSE06 single point, 4 runs (163 atoms): 521 to 1,198 s each on 16 vCPUs (AMD EPYC, Intel Xeon)."]}